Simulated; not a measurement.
{"formula": "CuUSn2S5", "space_group": "Cmc2_1", "property": "electric field gradients and quadrupole couplings", "method": {"name": "r²SCAN+rVV10", "program": "dft", "known_error": "In our tests on 74 crystals, none a known magnet or with a U, 83 quadrupole couplings lay typically 10% from the measured ones, but small ones can be far off, and in four salts with nearly degenerate d orbitals Fe's Mössbauer splittings were mostly 1.6 to 3 times too large."}, "notes": ["The gradients are for atoms at rest. Vzz is the tensor's principal value of largest size. A coupling is the size of eQVzz/h, for the isotope's tabulated quadrupole moment Q (Stone, IAEA, INDC(NDS)-0833, 2021). A site's number counts its element's sites in the structure's order.", "Spin–orbit coupling is left out, which can move the gradients at and beside U and Sn. In our tests it moved some heavy elements' by next to nothing, and Bi's in Bi₂Se₃ by over half.", "The gradients are those of the magnetic state, whose order, uneven filling of the orbitals or slight distortion can give a site a gradient or an asymmetry that the structure's symmetry forbids. Where it makes a site's atoms differ, the largest is given. An NQR line leaves out the hyperfine field of that order, which would split it.", "The remaining notes are on the crystal's structure and ground state.", "A partly filled 5f shell has several states in r²SCAN, and a calculation can end in one that is up to 0.1 eV per atom above the lowest, with another gap and another ranking of the magnetic orders.", "The ground state's moments on uranium are the spins alone, without the orbital moments that spin–orbit coupling brings. The real moments on uranium, and their order, may be quite different, or they may vanish.", "r²SCAN puts the filled 5f levels of uranium too high and the empty ones too low, so the real gap may be much wider than r²SCAN's.", "r²SCAN+rVV10 can choose the wrong magnetic order, or give one to a crystal that really has none."], "caution": "Some of these results are doubtful; see the notes after them.", "values": {"sites": {"Cu": {"Vzz_1e21_V_per_m2": -3.91, "asymmetry": 0.81, "Vzz_axis": "towards a neighbouring S", "isotope": "63Cu", "quadrupole_coupling_size_MHz": 20.8, "highest_NQR_line_MHz": 11.5}, "U": {"Vzz_1e21_V_per_m2": null}, "Sn1": {"Vzz_1e21_V_per_m2": 9.05, "asymmetry": 0.62}, "Sn2": {"Vzz_1e21_V_per_m2": 16.3, "asymmetry": 0.6}, "S1": {"Vzz_1e21_V_per_m2": -5.63, "asymmetry": 0.81, "isotope": "33S", "quadrupole_coupling_size_MHz": 9.44, "highest_NQR_line_MHz": 5.21}, "S2": {"Vzz_1e21_V_per_m2": -6.21, "asymmetry": 0.34, "isotope": "33S", "quadrupole_coupling_size_MHz": 10.4, "highest_NQR_line_MHz": 5.3}, "S3": {"Vzz_1e21_V_per_m2": 3.66, "asymmetry": 0.17, "isotope": "33S", "quadrupole_coupling_size_MHz": 6.15, "highest_NQR_line_MHz": 3.09}, "S4": {"Vzz_1e21_V_per_m2": 5.2, "asymmetry": 0.14, "isotope": "33S", "quadrupole_coupling_size_MHz": 8.72, "highest_NQR_line_MHz": 4.38}, "S5": {"Vzz_1e21_V_per_m2": -4.84, "asymmetry": 0.51, "isotope": "33S", "quadrupole_coupling_size_MHz": 8.13, "highest_NQR_line_MHz": 4.24}}}, "structure": {"cell": {"a": 3.956, "b": 17.716, "c": 12.004}, "sites": [["Cu", "4a", 0, 0.071, 0], ["U", "4a", 0, 0.295, 0.4261], ["Sn", "4a", 0, 0.3784, 0.797], ["Sn", "4a", 0, 0.4138, 0.169], ["S", "4a", 0, 0.0088, 0.1667], ["S", "4a", 0, 0.1456, 0.4429], ["S", "4a", 0, 0.1934, 0.0671], ["S", "4a", 0, 0.2241, 0.781], ["S", "4a", 0, 0.4417, 0.4005]], "relaxed_in": "r²SCAN+rVV10", "starting_structure": "a calculated one from the Alexandria database"}, "ground_state": {"method": "r²SCAN+rVV10", "program": "dft", "energy_above_hull_meV_per_atom": 64, "magnetic_order": "antiferromagnetic"}, "notes_on_the_results": {"notes": ["In 10²¹ V/m², Vzz comes out as +25.4 (asymmetry 0.22) at U. That isn't given as a value, since the f shell may be partly filled, and this calculation can't be relied on for which of its orbitals are filled.", "By Löwdin's projections, Cu's d orbitals hold 9.71 electrons, and dxy + dx²−y² − (dxz + dyz)/2 − dz² is −0.04, with z along the axis of Vzz. These counts move charge from anions to cations, so they compare only between sites with like neighbours, and to about 0.03 electron. A positive imbalance makes Vzz more positive, but uneven p orbitals, which aren't counted, often outweigh it.", "Where the asymmetry is near 1, Vzz's sign and axis say little.", "The remaining notes are on the crystal's structure and ground state.", "The crystal's relaxation moved far from the starting structure."]}, "run_times": {"this_property": ["r²SCAN+rVV10 single point with electric field gradients, 2 runs (36 atoms, spin-polarised): 7.0 min (72 k-points) and 9.6 min (120 k-points) on 16 vCPUs (Intel Xeon).", "r²SCAN+rVV10 single point (36 atoms, 120 k-points, spin-polarised): 13 min on 16 vCPUs (Intel Xeon).", "Together these used 7.9 vCPU-hours."]}}